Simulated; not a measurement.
{"property": "core-level binding energies and their shifts (XPS)", "surface": "amorphous SiO₂ with 4.1 OH per nm²", "species": "N2H4 (hydrazine), adsorbed whole. No atom of it is within bonding distance of the surface. It accepts 2 hydrogen bonds.", "structure_from": "r²SCAN+rVV10 in our DFT code relaxed it, after a search with a learned potential. It's the lowest structure found in which the adsorbate stays whole, and its reactions, which may lead lower, weren't searched for. In that functional it lies at -1.14 eV from the clean slab and the free adsorbate.", "series": ["Core levels after adsorption of N2H4 on hydroxylated amorphous oxides, changing the oxide", "Core levels after adsorption of N2H4 on hydroxylated SiO₂, changing its form and face", "Core levels after adsorption of N2H4 on the metals, nitrides and oxides that meet in selective deposition, changing the surface", "Core levels after adsorption of N2H4 on amorphous SiO₂, changing how the surface is ended"], "slab": "The slab was cut from a glass that the learned potential PET-MAD-S 1.6 quenched from the melt, and that r²SCAN+rVV10 relaxed to zero stress. Its lower part is held, and the cut bonds there are capped with H or OH. That potential chose which silanols to condense, and annealed the top, and r²SCAN+rVV10 then chose among several forms. Here its cell has 60 O, 29 Si, 16 H and 2 N in all, on 1.45 nm², which makes 0.69 of the added species per nm². This is one patch of 1.5 nm² of one glass, whose sites differ from each other and from other patches'. It has strained small rings, and hollows about 5 Å deep. The clean face is metastable, as a rearranged form of a slab of 101 atoms lies about 1.6 eV lower in r²SCAN+rVV10.", "definition": "A binding energy is the energy that takes one electron out of that atom's core shell, with the other electrons relaxed and the nuclei held, as in the main line of an X-ray photoelectron spectrum (XPS). It counts from the clean face's vacuum level, with the substrate's own lines held where they are on the clean face, as spectra are aligned in practice. A measured spectrum counts from the sample's Fermi level, and so lies several eV lower, so it's the distances between the lines here, the substrate's included, that compare with one. A shift is this line less the other, so that a positive one is a higher binding energy. Its initial-state part is the change in the depth of the shell's Kohn–Sham level without a hole, and its final-state part is the rest, which is negative where the hole is better screened. Satellites, multiplets and vibrations are left out.", "method": "Plane-wave PAW DFT in VASP 6.6.1, in r²SCAN, HSE06 and PBEsol, all on that one structure, with a cutoff of 450 eV, real-space projectors, Gaussian smearing of 0.05 eV, the Γ point, and the Coulomb kernel cut off across the vacuum. The PAW files are O, Si_GW, H and N_GW. Each energy is the difference of two self-consistent total energies, with and without the hole (ΔSCF). The hole is spherical and has no spin, and the rest of the core is frozen. The runs have no spin. The electron leaves the slab. Our own classical correction turns the thin slab, with a hole in every cell, into a thick solid with one hole. It treats the hole as a charge in a layered dielectric (after Komsa and Pasquarello, Phys. Rev. Lett. 110, 095505, 2013), whose permittivity is the slab's own answer to a field in r²SCAN. With a hole the bands' fillings are held, with few or no empty bands, so VASP's warnings of too few bands and of their order are expected. The energy is minimised until a step gains under 3 meV, or for at most 16 steps (twice, if those still gain over 30), in PBEsol from the ground state's orbitals, and then in each other functional from the last one's. That aims at the state which grows out of the ground state, though where the hole pulls an empty level down, electrons can drift into it. Charges are Bader's, from critic2, and count the hole's own. They're only a rough guide to a shift, since a hole makes its atom's basin swell, and the border between two atoms of one element moves easily. So a species' gain of Bader electrons overstates what the hole draws from the slab, most of all where its atom is bonded to the surface. A bond here is a distance within about 0.4 Å of the sum of two covalent radii.", "scale": "The calculation gives only differences, so each functional is made to match one measured line of each element, which no shift depends on: N 1s at 405.52 eV in NH3 gas (as given by Jana and Herbert, 2023); O 1s at 539.9 eV in H2O gas (as given by Ozaki et al., 2016); Si 2p3/2 at 107.1 eV in SiH4 gas (our estimate from the 107.3 eV that Ozaki et al., 2016 give for Si 2p, which we take for the doublet's centre).", "known_errors": "Our lab check was on OH, water and small molecules on oxides, half of them on TiO₂. r²SCAN missed 14 measured shifts between two lines of one element in one sample by 0.30 eV on average, or 11% of their mean size (HSE06 by 0.31 eV and PBEsol by 0.29 eV), and by 1.1 at most, and had the right sign in 14 of the 14 of 0.2 eV or more. It missed 4 distances between lines of unlike elements by 0.34 eV on average, or 0.16% (HSE06 by 0.26 eV and PBEsol by 0.53 eV), and by 0.5 at most. That met our own marks. It had no case like this one, with such a species on this sort of substrate, so these values' errors may be larger. On the molecules by which we chose the PAW files, r²SCAN's shifts differed on average from those of all-electron PySCF, whose whole core relaxes, by 0.04 eV for N (1%; 8 molecules; 0.02 eV in the final-state part alone), 0.03 eV for O (2%; 8 molecules; 0.05 eV in the final-state part alone) and 0.18 eV for Si (7%; 6 molecules; 0.11 eV in the final-state part alone). In tests on a few insulators and semiconductors, a line moved by 0.03 eV on average and 0.16 at most with the holes twice as far apart, at the same coverage (21 holes, in PBEsol); by 0.03 eV on average and 0.10 at most with a thicker slab (9 holes, in PBEsol); by 0.01 eV on average and 0.08 at most with a finer k-mesh (15 holes, in PBEsol); by 0.03 eV on average and 0.13 at most with a cutoff of 600 eV and exact projectors (9 holes, in r²SCAN). Between our thin slabs of one compound, the distance of the substrate's own lines from each other varies by up to about 0.4 eV (0.7 in SrTiO₃). No shift of a surface species from a free molecule was checked against measurements, and such a one also has the error of the face's vacuum level. The lines are for this coverage, and include the field of the species in the other cells. In three PBEsol tests outside metals, a quarter of the coverage moved a line by 0.14 to 0.37 eV, or 14 to 27% of the species' change to the vacuum level. A line also depends on its structure: bonds 0.02 Å shorter moved one molecule's Hf 4f by 0.22 eV.", "substrate": {"about": "Its own lines are of a hole on one atom near the clean slab's middle, which is only 5 Å under its outermost atoms, moved by their initial-state shifts to the mean of that element's atoms there.", "binding_energy_eV": {"Si 2p3/2": {"r²SCAN": 108.86, "HSE06": 108.91, "PBEsol": 108.59}, "O 1s": {"r²SCAN": 538.2, "HSE06": 538.17, "PBEsol": 538.16}}, "standard_deviation_of_those_atoms'_levels_in_r²SCAN_eV": {"Si": 0.18, "O": 0.16}, "electronic_permittivity_in_the_slab's_middle_in_r²SCAN": 2.3, "change_of_the_vacuum_level_from_the_clean_face's_in_r²SCAN_eV": -0.13}, "lines": [{"line": "N 1s", "atom": "N1", "which_is": "N in N2H4 (which has no bond to the surface), bonded to 2 H and N", "atoms_like_it_with_itself": 2, "bond_lengths_ang": {"H": [1.01, 1.02], "N": [1.43]}, "hydrogen_bonds": ["accepted from O, 1.76 Å from the H", "accepted from O, 2.39 Å from the H"], "height_over_the_clean_face's_outermost_heavy_atom_ang": 0.5, "binding_energy_eV": {"r²SCAN": 407.03, "HSE06": 407.06, "PBEsol": 407.03}, "shifts": [{"from": "free N2H4's N bonded to 2 H and N", "eV": {"r²SCAN": 1.07, "HSE06": 1.07, "PBEsol": 1.03}, "initial-state_part_in_r²SCAN_eV": 2.04, "final-state_part_in_r²SCAN_eV": -0.97}], "in_r²SCAN": {"bader_charge_without_and_with_the_hole_e": [-0.79, -0.91], "species'_gain_of_bader_electrons_with_the_hole": 0.12, "range_of_the_like_atoms'_initial-state_shifts_from_this_one_eV": [0.0, 0.08], "correction_for_the_hole's_images_already_included_eV": 2.38}}], "agreement_of_the_functionals": {"shifts_whose_sign_they_agree_on": 1, "shifts_whose_sign_they_disagree_on": 0, "their_mean_span": "0.04 eV, or 4% of the shifts' mean size"}, "structure": {"about": "In Å, with z along the outward normal. The atoms with lines are numbered, and the rest of the species and the slab's nearest atoms follow.", "cell_ang": [[12.048, 0.0, 0.0], [-0.184, 12.041, 0.0], [0.0, 0.0, 22.0]], "atoms": ["N1 0.00 0.00 0.00", "N 0.17 0.66 -1.26", "H 1.13 0.97 -1.41", "H -0.06 0.00 -1.99", "H -0.22 0.70 0.70", "H 0.85 -0.48 0.28", "H -0.96 1.87 -1.15", "H -1.14 -1.26 -0.47", "O -2.03 -0.89 -3.28", "O -1.65 2.58 -0.94", "O -1.49 -2.05 -0.94", "O 0.93 1.86 -4.03", "O 1.20 -0.79 -4.46", "Si 0.55 0.60 -5.03", "Si -2.46 -2.05 -2.21", "O -1.06 0.56 -5.15"]}, "run_times": ["the ground state of a slab in VASP, in PBEsol and then r²SCAN and then HSE06, with its answer to a field (107 atoms): 773 s on 16 vCPUs (AMD EPYC).", "a core hole of a slab in VASP, in PBEsol and then r²SCAN and then HSE06 (107 atoms): 665 s on 16 vCPUs (AMD EPYC)."]}